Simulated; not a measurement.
{"formula": "CsMn2P2", "space_group": "I4/mmm", "property": "magnetocrystalline anisotropy and orbital moments", "method": {"name": "r²SCAN with spin–orbit coupling, in the projected form, by second variation, summed by tetrahedra", "program": "dft", "known_error": "On 20 ferromagnetic metals in our tests, given their measured structures and orders, it had the measured easy direction for 16 and the anisotropy constant within a factor of two for 10, but another order can reverse its sign. r²SCAN has no unique form for spins that can tilt. On 60 random magnets with small cells, in the DFT code but with smearing, older PAW data and coarser k-meshes, the spin–orbit part in its multicollinear form, which we trust less, differed from the projected form's by a median of 21%, and had the other sign for 6. In the projected form, second variation came within 10% of self-consistent runs for 56 of the 58 of those that had both."}, "notes": ["In the calculated order, spins are opposed in all of the Mn–Mn pairs at 2.95 Å and in none at 4.18 Å. The real crystal's pattern can be another.", "The anisotropy is for 0 K, and includes the dipolar energy. We haven't tested the orbital moments against measurements.", "The remaining notes are on the crystal's structure and ground state.", "r²SCAN can give a metal moments that are too large, or that the real one lacks, and can choose the wrong order.", "r²SCAN's large moments on Mn made several metals' volumes over 5% too large in our tests."], "values": {"anisotropy_constant_MJ_per_m3": 0.4, "anisotropy_energy_meV_per_magnetic_atom": 0.15, "easy_axis": "c", "direction_is_clear_of_the_k_point_error": true, "orbital_moments_μB": {"spins along c": {"Mn": 0.005}, "spins along a": {"Mn": 0.008}}}, "structure": {"cell": {"a": 4.178, "c": 13.954}, "sites": [["Cs", "2a", 0, 0, 0], ["Mn", "4d", 0, 0.5, 0.25], ["P", "4e", 0, 0, 0.3319]], "relaxed_in": "r²SCAN", "starting_structure": "a measured one from the Crystallography Open Database"}, "measured": ["The measured direction of the moments is along c, at 3.5 K, by neutron diffraction, on a powder (Hummel, thesis, 2015).", "A measured direction is that of the real order, which may not be the calculated one, and can change with temperature."], "ground_state": {"method": "r²SCAN", "program": "dft", "energy_above_hull_meV_per_atom": 0, "magnetic_order": "antiferromagnetic"}, "notes_on_the_results": {"notes": ["Spin–orbit coupling is added to the collinear state by second variation. In r²SCAN the spin moments within atomic spheres are Mn ±3.51 μB.", "The easy axis is c. Spins at right angles to it, along a, cost 0.154 meV per magnetic atom more, so K = 0.40 MJ/m³, to within about 0.01 from the k-points and how they are summed.", "In meV per magnetic atom, the energy along a less that along c is made of +0.102 from spin–orbit coupling in second variation with smearing, −0.004 from removing the smearing and +0.055 from the dipolar fields between the atoms (without a sample's shape). Half the change in each element's spin–orbit energy is Cs −0.020, Mn +0.118, P +0.003. That splits what two elements cause together equally between them, and would add up to the first part if second order were exact.", "Orbital moments are means over a site's atoms, projected on orthogonalised (Löwdin) atomic orbitals, in second variation, and positive where parallel to the atom's spin.", "The dipolar part is summed over the spin density of the run without spin–orbit coupling. It leaves out each atom's field on itself, taking an atom to be all the points that lie nearest to it. With touching spheres as the atoms, it would be +0.060 meV per magnetic atom, in place of +0.055.", "In its projected form, r²SCAN sees the spin density only along the direction that is being tested, so a tilt of the spins away from that direction has no exchange field.", "The finest k-mesh has 1,944 points. The directions' energies are summed on it by tetrahedra, which have no smearing but converge more slowly with the k-mesh. The density, the spin and orbital moments and the elements' shares have a Gaussian smearing of 0.1 eV. The PAW data and the cutoff, of 528 eV, are the defaults of the DFT code."]}, "run_times": {"this_property": ["r²SCAN single point (10 atoms, 243 k-points, spin-polarised): 11 s on 4 vCPUs (Intel Xeon).", "NumPy and SciPy, dipolar sum over the spin density: 3 s on 4 vCPUs (Intel Xeon).", "r²SCAN single point with force-theorem magnetic anisotropy, continued from the converged state (10 atoms, 243 k-points, 1,944-point k-mesh for the non-self-consistent bands, spin-polarised): 2.5 min on 4 vCPUs (Intel Xeon).", "Together these used 11 vCPU-minutes."]}}